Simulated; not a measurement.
{"material": "amorphous SiO₂/largely crystalline HfO₂ with an oxide layer of 75% Nb and 25% Sc", "family": "dipole layers between amorphous silica and largely crystalline hafnia", "design": {"dopant": "Sc", "codopant": "Nb", "share": 75}, "added_cations_1e14_per_cm2": {"Nb": 5.44, "Sc": 1.81}, "method": "Learned potentials made this structure. NEP89 quenched the two films, and PET-MAD relaxed them, and then, with every mass set to 25 u, melted the middle of the stack at 5000 K, held it at 3200 K for 4.5 ps, cooled it to 1400 K in 9 ps and then to 100 K, and relaxed it. r²SCAN at 500 eV (PAW, Γ point, dipole correction) then relaxed it for up to 12 steps, towards 0.12 eV/Å. Atoms tagged 0 stayed where the potentials put them, and those tagged 2 moved as one body. The undoped stacks' and crystalline oxides' values were calculated beforehand in the DFT code, with the same PAW files. A threshold shift is the vacuum step of a blank, which is the same stack with a layer of HfO₂, less this stack's.", "check_against_measurements": "This method missed its check: for six elements, differences between mean shifts were 0.32 V off, where 0.25 was allowed and predicting no change gives 0.44. That supports a large change's direction, and not its size. The other quantities are unchecked. No measured shift was compared for Nb. Measured with Sc alone, in other stacks: −0.05 V for a whole film of its oxide, with fixed charge taken out (Adachi et al., ECS Transactions 11(4), 157, 2007).", "limits": "There is no silicon channel, gate metal or fixed charge, and the layer was put at the interface by hand. The potentials have no explicit long-range electrostatics. PET-MAD's energies favour large dipoles more than r²SCAN's do, so it probably exaggerates differences between layers. The slab's free faces can set its gap. The melt's height is fixed by an assumed volume for each oxide, which the added thickness mostly repeats.", "note": "This is one small glass. Its step scatters from glass to glass by 0.6 to 1.2 V, depending on the layer, so only the mean of many is a prediction. A state's shares are as the DFT code divides it among the atoms, and another division would give other shares.", "zero_of_the_shifts": "The blank only adds HfO₂ to HfO₂, which should shift nothing, yet its vacuum step lies 0.26 ± 0.05 V from that of the stack with no layer, for an unknown cause. So the zero of these shifts is unsure by about that much, and those from the blank were mostly more negative than the measured ones. This layer's mean shift is negative from the blank and positive from the stack with no layer, so the calculation doesn't show which way it moves a threshold.", "threshold_shift_of_all_cells_V": {"mean": -0.205, "standard_error": 0.066, "cells": 126, "mean_from_the_stack_with_no_layer": 0.056}, "r2SCAN": {"vacuum_step_hafnia_less_silica_eV": -1.248, "slab_gap_eV": 3.039, "highest_filled_state_shares": {"O": 0.95, "Si": 0.0, "Hf": 0.05, "Nb": 0.0, "Sc": 0.0}, "lowest_empty_state_shares": {"O": 0.3, "Si": 0.0, "Hf": 0.03, "Nb": 0.67, "Sc": 0.0}, "threshold_shift_V": -0.323, "largest_force_left_eV_per_angstrom": 0.082, "dopants": {"Nb": {"effective_coordination_number": 4.4, "oxygen_bond_angstrom": 1.907, "share_of_its_oxygens_on_Si": 0.23, "share_of_its_oxygens_on_Hf": 0.62}, "Sc": {"effective_coordination_number": 5.39, "oxygen_bond_angstrom": 2.095, "share_of_its_oxygens_on_Si": 0.3, "share_of_its_oxygens_on_Hf": 0.7}}, "Si_O_Si_bridges": 43, "oxygens_on_one_Si": 10, "O_O_bonds": 0}, "structure_from_the_learned_potentials": {"cell_angstrom": [10.5, 10.5, 30.0], "elements": "O Si Si O O Si Si O O Si O O O O O O Si Si O O O O O Si O O O O O Si O O Si Si Si O O O O O Si O Si O O Si O Si O O O O O O Si Si Si O Si O Si O O O O O Si Si Si O O O O O O O Hf O O Hf Hf O Hf O Hf O O Hf O O O Hf O O Hf O Hf O O Hf O O O O Hf O O O Hf Hf O O O Hf O Hf O Hf O O O Hf O Hf O Hf O O O Hf O O Hf O O Hf O Hf O O O Hf O O Nb Sc O O Nb O O O O O O O Nb Nb O Sc Nb O O Nb O O O O O O", "tags": "01110110100100100000110011110000010110001101001101000110001101001101100012212112121121211212222111121122221221122221211121122112121112212211212211111111111111111111111111", "positions_angstrom": [[3.617, 1.126, 7.607], [1.329, 1.046, 10.858], [7.306, 2.085, 11.329], [8.151, 0.987, 10.478], [2.63, 7.328, 5.781], [6.952, 6.176, 12.026], [2.566, 10.054, 15.198], [6.095, 4.151, 6.018], [10.129, 6.228, 15.73], [1.507, 3.139, 6.403], [9.418, 0.23, 6.234], [1.836, 8.371, 10.026], [2.141, 4.634, 6.164], [0.182, 6.115, 6.226], [6.296, 2.898, 10.343], [10.441, 2.784, 6.071], [6.279, 2.517, 6.208], [1.749, 6.162, 6.557], [7.219, 9.412, 7.086], [8.988, 1.961, 8.157], [3.14, 9.705, 13.706], [7.462, 1.916, 14.513], [2.459, 2.173, 5.507], [8.832, 9.543, 7.187], [0.016, 5.036, 11.076], [4.301, 8.654, 11.266], [5.686, 6.46, 11.073], [2.126, 7.758, 12.493], [9.32, 8.074, 6.791], [2.61, 7.685, 8.876], [4.846, 8.746, 6.547], [6.202, 2.205, 7.807], [6.778, 5.261, 7.008], [6.258, 8.176, 14.092], [9.443, 6.507, 7.162], [0.276, 1.128, 9.684], [6.283, 1.358, 12.37], [1.699, 2.822, 7.998], [9.465, 6.393, 8.794], [7.808, 2.2, 5.756], [1.124, 8.483, 11.425], [6.696, 4.799, 12.841], [3.26, 8.761, 6.324], [10.237, 7.666, 11.194], [5.09, 1.649, 5.491], [9.194, 1.832, 6.532], [2.713, 1.562, 10.117], [3.593, 8.457, 12.766], [9.324, 9.931, 8.686], [8.19, 6.048, 11.019], [3.969, 6.852, 9.19], [2.619, 8.9, 7.802], [6.53, 4.688, 8.508], [1.161, 10.107, 11.641], [6.273, 0.889, 13.943], [3.077, 2.262, 8.634], [6.088, 8.315, 7.454], [6.265, 6.781, 6.963], [9.65, 6.322, 10.435], [0.714, 2.11, 11.92], [3.602, 1.123, 5.976], [6.537, 9.782, 13.935], [8.343, 5.433, 6.663], [1.749, 6.509, 8.164], [1.686, 6.475, 17.377], [4.059, 9.726, 20.672], [5.746, 3.326, 8.885], [9.254, 0.895, 9.318], [5.026, 7.619, 10.194], [5.972, 8.356, 9.086], [3.092, 10.142, 5.474], [4.138, 3.494, 8.734], [10.079, 1.395, 15.957], [0.249, 7.982, 22.503], [0.297, 9.733, 24.458], [6.481, 4.751, 18.773], [1.663, 9.731, 22.983], [6.205, 9.928, 17.272], [5.03, 1.253, 14.881], [6.912, 2.725, 23.001], [5.222, 8.026, 20.44], [5.501, 0.98, 22.513], [7.553, 2.835, 18.728], [3.412, 2.71, 16.918], [9.504, 4.476, 24.093], [1.389, 9.528, 20.857], [8.356, 9.729, 24.523], [2.527, 2.667, 19.022], [8.834, 4.144, 19.697], [8.023, 4.474, 22.714], [4.426, 6.228, 17.212], [6.912, 6.226, 23.001], [3.099, 9.73, 24.517], [8.358, 6.229, 24.523], [1.663, 2.73, 22.98], [6.464, 7.803, 18.767], [2.506, 9.821, 19.247], [0.938, 4.074, 18.518], [3.69, 8.142, 18.748], [6.915, 9.727, 22.997], [6.62, 9.643, 20.757], [4.057, 2.748, 20.503], [5.542, 2.725, 24.474], [5.496, 4.474, 22.515], [1.662, 6.232, 22.983], [2.778, 7.982, 22.699], [8.804, 3.738, 17.109], [8.027, 7.977, 22.71], [9.502, 7.978, 24.093], [4.981, 4.263, 16.73], [2.222, 1.155, 15.032], [5.498, 7.97, 22.514], [8.357, 2.724, 24.526], [9.504, 0.978, 24.092], [5.543, 6.223, 24.474], [7.56, 9.75, 18.767], [0.247, 4.48, 22.501], [5.226, 4.472, 20.409], [8.45, 2.971, 12.114], [6.609, 6.252, 20.937], [0.299, 2.731, 24.458], [0.155, 4.562, 20.377], [9.458, 6.245, 20.889], [4.245, 4.479, 24.095], [5.542, 9.727, 24.464], [0.153, 7.835, 16.798], [1.455, 6.27, 20.306], [2.78, 0.979, 22.697], [9.68, 6.349, 18.186], [4.245, 7.978, 24.095], [4.125, 6.263, 20.402], [8.797, 8.376, 19.708], [0.104, 7.918, 20.373], [2.776, 4.483, 22.699], [0.298, 6.229, 24.459], [5.163, 1.0, 20.48], [0.251, 0.985, 22.501], [4.247, 0.978, 24.094], [8.9, 1.058, 18.531], [0.917, 8.676, 18.552], [8.029, 0.977, 22.706], [8.015, 6.245, 19.467], [3.1, 2.73, 24.51], [3.1, 6.232, 24.514], [7.603, 3.77, 14.171], [4.92, 0.969, 16.878], [3.806, 0.913, 18.824], [6.412, 7.692, 15.593], [10.255, 0.435, 17.352], [1.195, 9.282, 15.749], [1.527, 3.884, 13.474], [1.431, 2.959, 20.75], [9.187, 9.271, 17.147], [3.682, 9.739, 16.364], [7.232, 7.401, 13.043], [6.05, 2.66, 17.322], [10.265, 4.803, 16.985], [10.479, 3.737, 12.482], [6.617, 2.874, 20.768], [5.21, 8.205, 17.002], [3.046, 6.267, 18.603], [4.724, 7.723, 13.644], [3.948, 4.182, 14.965], [2.484, 3.054, 15.102], [1.1, 3.815, 16.005], [1.359, 0.948, 18.399], [6.579, 1.031, 19.134], [6.644, 4.532, 15.525], [3.718, 4.423, 18.732], [9.425, 4.228, 14.067]]}, "structure_after_r2SCAN": {"cell_angstrom": [10.5, 10.5, 30.0], "elements": "O Si Si O O Si Si O O Si O O O O O O Si Si O O O O O Si O O O O O Si O O Si Si Si O O O O O Si O Si O O Si O Si O O O O O O Si Si Si O Si O Si O O O O O Si Si Si O O O O O O O Hf O O Hf Hf O Hf O Hf O O Hf O O O Hf O O Hf O Hf O O Hf O O O O Hf O O O Hf Hf O O O Hf O Hf O Hf O O O Hf O Hf O Hf O O O Hf O O Hf O O Hf O Hf O O O Hf O O Nb Sc O O Nb O O O O O O O Nb Nb O Sc Nb O O Nb O O O O O O", "tags": "01110110100100100000110011110000010110001101001101000110001101001101100012212112121121211212222111121122221221122221211121122112121112212211212211111111111111111111111111", "positions_angstrom": [[3.617, 1.126, 7.607], [1.36, 1.094, 10.869], [7.439, 2.236, 11.291], [8.224, 1.054, 10.5], [2.63, 7.328, 5.781], [7.014, 6.31, 11.988], [2.826, 10.562, 15.076], [6.095, 4.151, 6.018], [10.436, 6.763, 15.503], [1.507, 3.139, 6.403], [9.418, 0.23, 6.234], [1.917, 8.355, 10.081], [2.141, 4.634, 6.164], [0.182, 6.115, 6.226], [6.359, 2.96, 10.322], [10.441, 2.784, 6.071], [6.279, 2.517, 6.208], [1.749, 6.162, 6.557], [7.219, 9.412, 7.086], [8.988, 1.961, 8.157], [3.313, 10.027, 13.604], [7.704, 2.12, 14.494], [2.459, 2.173, 5.507], [8.832, 9.543, 7.187], [0.138, 5.12, 10.946], [4.36, 8.726, 11.256], [5.712, 6.507, 11.07], [2.225, 7.942, 12.6], [9.32, 8.074, 6.791], [2.61, 7.685, 8.876], [4.846, 8.746, 6.547], [6.202, 2.205, 7.807], [6.778, 5.261, 7.008], [6.406, 8.417, 14.025], [9.443, 6.507, 7.162], [0.306, 1.146, 9.693], [6.433, 1.581, 12.369], [1.699, 2.822, 7.998], [9.465, 6.393, 8.794], [7.808, 2.2, 5.756], [1.2, 8.536, 11.472], [6.827, 4.935, 12.809], [3.26, 8.761, 6.324], [10.319, 7.712, 11.223], [5.09, 1.649, 5.491], [9.194, 1.832, 6.532], [2.743, 1.578, 10.115], [3.694, 8.675, 12.78], [9.324, 9.931, 8.686], [8.266, 6.158, 11.014], [3.969, 6.852, 9.19], [2.619, 8.9, 7.802], [6.53, 4.688, 8.508], [1.195, 10.158, 11.638], [6.476, 1.138, 13.922], [3.077, 2.262, 8.634], [6.088, 8.315, 7.454], [6.265, 6.781, 6.963], [9.717, 6.397, 10.414], [0.804, 2.166, 11.951], [3.602, 1.123, 5.976], [6.67, 10.024, 13.887], [8.343, 5.433, 6.663], [1.749, 6.509, 8.164], [1.987, 7.068, 17.182], [4.378, 10.301, 20.456], [5.746, 3.326, 8.885], [9.289, 0.902, 9.317], [5.021, 7.643, 10.19], [5.972, 8.356, 9.086], [3.092, 10.142, 5.474], [4.138, 3.494, 8.734], [10.404, 1.977, 15.722], [0.578, 8.588, 22.295], [0.626, 10.339, 24.25], [6.801, 5.341, 18.557], [1.992, 10.337, 22.775], [6.494, 10.446, 17.053], [5.24, 1.638, 14.796], [7.241, 3.33, 22.794], [5.545, 8.608, 20.247], [5.83, 1.585, 22.305], [7.88, 3.388, 18.527], [3.688, 3.285, 16.736], [9.833, 5.081, 23.886], [1.711, 10.124, 20.643], [8.685, 10.335, 24.315], [2.833, 3.237, 18.848], [9.145, 4.708, 19.507], [8.352, 5.08, 22.507], [4.676, 6.76, 17.044], [7.241, 6.831, 22.793], [3.428, 10.335, 24.31], [8.687, 6.834, 24.315], [1.992, 3.336, 22.772], [6.773, 8.363, 18.564], [2.812, 10.379, 19.028], [1.272, 4.681, 18.312], [3.992, 8.682, 18.577], [7.244, 10.332, 22.789], [6.939, 10.22, 20.552], [4.382, 3.32, 20.317], [5.871, 3.33, 24.266], [5.826, 5.08, 22.307], [1.991, 6.837, 22.775], [3.107, 8.587, 22.491], [9.146, 4.254, 16.913], [8.356, 8.582, 22.502], [9.831, 8.583, 23.885], [5.27, 4.83, 16.553], [2.541, 1.657, 14.84], [5.827, 8.576, 22.306], [8.686, 3.33, 24.319], [9.833, 1.584, 23.884], [5.872, 6.829, 24.266], [7.892, 10.311, 18.521], [0.576, 5.086, 22.294], [5.55, 5.046, 20.203], [8.593, 3.147, 12.026], [6.942, 6.84, 20.731], [0.628, 3.336, 24.251], [0.454, 5.154, 20.172], [9.784, 6.831, 20.669], [4.574, 5.084, 23.887], [5.871, 10.333, 24.256], [0.406, 8.363, 16.618], [1.78, 6.864, 20.097], [3.11, 1.585, 22.489], [9.979, 6.89, 17.962], [4.574, 8.583, 23.887], [4.458, 6.831, 20.213], [9.106, 8.952, 19.504], [0.406, 8.514, 20.179], [3.106, 5.089, 22.491], [0.627, 6.834, 24.252], [5.491, 1.568, 20.282], [0.58, 1.59, 22.293], [4.576, 1.583, 23.886], [9.222, 1.623, 18.269], [1.205, 9.235, 18.359], [8.358, 1.583, 22.499], [8.315, 6.822, 19.245], [3.429, 3.336, 24.302], [3.429, 6.838, 24.307], [7.857, 3.969, 14.084], [5.212, 1.503, 16.794], [4.109, 1.49, 18.647], [6.675, 7.975, 15.521], [10.586, 0.98, 17.089], [1.402, 9.907, 15.643], [1.804, 4.153, 13.218], [1.736, 3.549, 20.547], [9.458, 9.821, 16.958], [3.896, 10.251, 16.282], [7.282, 7.602, 12.929], [6.277, 3.222, 17.232], [10.597, 5.334, 16.748], [10.683, 3.885, 12.387], [6.943, 3.45, 20.541], [5.473, 8.716, 16.859], [3.305, 6.815, 18.462], [4.829, 8.002, 13.708], [4.283, 4.684, 14.755], [2.828, 3.552, 14.903], [1.446, 4.391, 15.76], [1.666, 1.513, 18.166], [6.901, 1.572, 18.918], [6.984, 4.874, 15.397], [4.015, 4.988, 18.569], [9.675, 4.472, 13.934]]}, "run_times": ["melt and quench of 2 cells with the learned potential PET-MAD, 64 runs (170 atoms): 2,147 to 6,907 s each on 4 vCPUs (AMD EPYC, Intel Xeon).", "r²SCAN relaxation, 126 runs (170 atoms): 148 to 974 s each on 16 vCPUs (AMD EPYC, Intel Xeon).", "HSE06 single point, 4 runs (170 atoms): 543 to 800 s each on 16 vCPUs (AMD EPYC, Intel Xeon)."]}